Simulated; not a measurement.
{"formula": "Sc3Hf2In3", "space_group": "Immm", "property": "Bader charges", "method": {"name": "r²SCAN, with Bader's analysis of the density", "program": "our DFT code", "known_error": "In our tests on over 100 crystals, our DFT code's and VASP's mean charges of an element differed by 0.01 e in the median, and by about 0.3 e at most, in perchlorates, where our DFT code's match a calculation with all the electrons."}, "notes": ["A Bader charge is not an oxidation state: in a salt it's usually smaller, and in an alloy it also counts how the atoms share the space.", "Our own script averages the atoms' charges, and gives any maximum of the density on a bond between two like atoms of a non-metal or metalloid to those atoms.", "Electrons between the atoms, as in an electride, count as an atom's unless the density has a maximum there.", "The values leave out spin–orbit coupling."], "caution": "The crystal's structure or ground state is in some doubt; see the notes after the results.", "values": {"mean_charges_e": {"Sc": 1.34, "Hf": 0.06, "In": -1.38}, "mean_basin_volumes_Å3": {"Sc": 13.3, "Hf": 23.1, "In": 31.0}}, "structure": {"cell": {"a": 3.491, "b": 4.995, "c": 20.549}, "sites": [["Sc", "2a", 0, 0, 0], ["Sc", "4j", 0.5, 0, 0.3742], ["Hf", "4i", 0, 0, 0.2483], ["In", "2c", 0.5, 0.5, 0], ["In", "4j", 0.5, 0, 0.128]], "relaxed_in": "r²SCAN", "starting_structure": "a calculated one from the Alexandria database"}, "ground_state": {"method": "r²SCAN", "program": "our DFT code", "energy_above_hull_meV_per_atom": 62, "magnetic_order": "antiferromagnetic"}, "notes_on_the_results": {"notes": ["The remaining notes are on the crystal's structure and ground state.", "Only some starts reach its moments, and DFT often gives such a metal moments that the real one lacks, so this one's may not be real."]}, "run_times": {"this_property": ["Our DFT code, r²SCAN single point with Bader charges, 2 runs (16 atoms, 400 k-points, spin-polarised): 73 s to 3.7 min each on 16 vCPUs."]}}